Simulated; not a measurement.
{"formula": "La2PdCu3P4", "space_group": "P-4m2", "property": "relaxed structure and formation energy", "method": {"name": "r²SCAN", "program": "dft", "known_error": "On compounds other than oxides and halides in our tests, it missed measured formation enthalpies by 0.06 eV per atom and volumes by 1.6% on average. Its competing phases and elements may have used any of our builds. Put on one zero, their energies agreed within 0.13 meV per atom in nine of ten, but about one magnetic run in fifty ended in another state."}, "notes": ["A learned potential took the relaxation's first steps, and DFT finished it. No distortion of lower symmetry was looked for, except any that an order of spins or orbitals brings, so the crystal may be unstable against one.", "The hull is built from a list of measured and predicted phases of these elements, in the same method. Most of those were relaxed by a learned potential and then loosely by DFT, which in a few left the potential's cell as it was.", "In our tests the cohesive energies of 22 transition metals missed by 0.4 eV per atom on average, and a compound carries its elements' errors in proportion.", "The states at the Fermi level are averaged over about 0.1 eV.", "A label such as Cu1 counts that element's sites, in the structure's order.", "Our list of phases has no other structure of this formula, so none was compared."], "values": {"formation_energy_eV_per_atom": -0.872, "energy_above_hull_meV_per_atom": 31, "cohesive_energy_eV_per_atom": 4.59, "band_gap_eV": 0.0, "states_at_fermi_level_per_eV_per_atom": 0.3, "unenhanced_sommerfeld_coefficient_mJ_per_K2_per_mol_of_atoms": 0.72, "density_g_per_cm3": 6.81, "volume_Å3_per_atom": 17.04, "magnetic_order": "none", "dimensions_of_bonding": 3, "is_polar": false, "nearest_neighbours_Å": {"Cu–P": 2.34, "Pd–P": 2.49, "La–P": 3.16}, "neighbours": {"La": "8 P (4 at 3.16 and 4 at 3.19 Å), 2 Pd at 3.20 Å and 7 Cu (2 at 3.20, 4 at 3.25 and 1 at 3.43 Å) [1 more P at 3.71 Å]", "Pd": "4 P at 2.49 Å, 4 Cu at 3.00 Å and 4 La at 3.20 Å [PdP₄ tetrahedron, angles 106 to 117°]", "Cu1": "4 P at 2.49 Å, 4 Pd at 3.00 Å and 4 La at 3.20 Å [CuP₄ tetrahedron, angles 106 to 117°]", "Cu2": "5 P (1 at 2.34 and 4 at 2.38 Å) and 5 La (4 at 3.25 and 1 at 3.43 Å) [distorted CuP₅ square pyramid]", "P1 and P2": "4 Cu at 2.38 Å and 4 La at 3.16 Å", "P3": "3 Cu (1 at 2.34 and 2 at 2.49 Å), 2 Pd at 2.49 Å and 4 La at 3.19 Å"}, "shortest_distances_of_other_pairs_Å": {"Cu–Cu": 3.71}, "lowest_mixture_of_other_formulas": [{"formula": "LaCu2P2", "space_group": "I4/mmm", "share_of_atoms": 0.722, "formation_energy_eV_per_atom": -0.835, "structure_is_from": "Alexandria"}, {"formula": "La2Pd4P3", "space_group": "I-4m2", "share_of_atoms": 0.2, "formation_energy_eV_per_atom": -1.188, "structure_is_by_analogy": true}, {"formula": "LaCuP2", "space_group": "Pnma", "share_of_atoms": 0.044, "formation_energy_eV_per_atom": -1.028, "structure_is_by_analogy": true}, {"formula": "PdP2", "space_group": "C2/c", "share_of_atoms": 0.033, "formation_energy_eV_per_atom": -0.497, "structure_is_from": "the Materials Project"}], "energy_above_that_mixture_meV_per_atom": 31}, "structure": {"cell": {"a": 4.237, "c": 9.491}, "sites": [["La", "2g", 0, 0.5, 0.2533], ["Pd", "1a", 0, 0, 0], ["Cu", "1b", 0.5, 0.5, 0], ["Cu", "2g", 0, 0.5, 0.615], ["P", "1c", 0.5, 0.5, 0.5], ["P", "1d", 0, 0, 0.5], ["P", "2g", 0, 0.5, 0.862]], "relaxed_in": "r²SCAN", "before_relaxation": {"source": "a calculated one from the Alexandria database", "space_group": "P-4m2", "cell": {"a": 4.223, "c": 9.62}, "sites": [["La", "2g", 0, 0.5, 0.2524], ["Pd", "1a", 0, 0, 0], ["Cu", "1b", 0.5, 0.5, 0], ["Cu", "2g", 0, 0.5, 0.6169], ["P", "1c", 0.5, 0.5, 0.5], ["P", "1d", 0, 0, 0.5], ["P", "2g", 0, 0.5, 0.861]]}}, "notes_on_the_results": {"notes": ["Through its 8 P, La shares faces with 4 La and 5 Cu, edges with 4 La, 2 Pd and 2 Cu, and corners with 4 La, 4 Pd and 8 Cu. Through its 4 P, Pd shares edges with 4 La and 4 Cu, and corners with 8 La, 4 Pd (Pd–P–Pd 117°) and 4 Cu. Through its 4 P, Cu1 shares edges with 4 La and 4 Pd, and corners with 8 La and 8 Cu (Cu–P–Cu 117 to 122°). Through its 5 P, Cu2 shares faces with 5 La, edges with 4 Cu, and corners with 4 La, 2 Pd and 6 Cu (Cu–P–Cu 122 to 125°).", "The formation energy is relative to double hcp La, fcc Pd (ferromagnetic in r²SCAN, unlike the real metal; the moments lower that metal by about 10 meV per Pd atom), fcc Cu and black P (measured enthalpies usually start from red P or else from white P, which lies higher).", "No lower state came from starting with parallel or opposed spins."]}, "run_times": {"relaxation_and_ground_state": ["The learned potential PET-MAD, first guess at the structure, which DFT may not use (10 atoms): 10 s on 4 vCPUs (Intel Xeon).", "r²SCAN single point, 10 runs: from 12 s (10 atoms, 64 k-points, spin-polarised) to 52 s (20 atoms, 98 k-points, spin-polarised, light settings) on 4 vCPUs (AMD EPYC), summing to 3.6 min.", "r²SCAN single point, 2 runs (20 atoms, spin-polarised, light settings): 25 s (128 k-points) and 26 s (108 k-points) on 16 vCPUs (AMD EPYC).", "r²SCAN relaxation, 2 runs (10 atoms, 5 steps): 12 s (256 k-points) and 20 s (576 k-points) on 16 vCPUs (AMD EPYC).", "r²SCAN single point with band energies (10 atoms, 294 k-points, bands at 144 k-points): 13 s on 16 vCPUs (AMD EPYC).", "Together these used 41 vCPU-minutes."]}}